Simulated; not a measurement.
{"material": "P6/mmm LaGa₂(10-11) on Fddd TiSi₂(010)", "family": "joints between two conductors", "design": {"substrate": "TiSi2", "film": "LaGa2", "fit": 1}, "method": "One abrupt interface between two stoichiometric slabs in vacuum, at 0 K, with the film strained to the substrate. Indices are on the axes of each space group's standard setting. Each crystal was relaxed beforehand in r²SCAN+rVV10 in VASP. The learned potential PET-MAD ranked its faces and endings, and with D3 chose the arrangement, and but for magnetic metals and some other magnets set the film's thinning and inner displacements and each slab's far face, which DFT holds as they are. r²SCAN+rVV10 in our DFT code (PAW, 480 eV, dipole correction) relaxed up to 6 Å on each side of the interface, and the same atoms of each slab alone, for up to three pairs of endings. The values are those of the pair with the highest work of separation less the cost of its two cuts, which is the potential's less what the bare slabs gain in DFT.", "check_against_measurements": {"summary": "The works were compared with published values for 30 pairs. The 6 pairs of solid elements, whose values rest on estimated surface energies, were 0.27 J/m² off (root mean square), but the 24 of a metal on a carbide, nitride or boride, mostly measured as liquid drops and then raised by 28% (the median by which the solid metals' calculated surface energies exceed their liquids' measured surface tensions), were 1.3 J/m² too high on average, and their differences hardly beat predicting none (1.15 against 1.26 J/m²). The work functions of 41 faces, nearly all of elements, were 0.31 eV off, and 0.11 eV too low on average. Works between other compounds, and the distance, are unchecked. About a fifth of the library was added after this comparison: most of its magnets, ordered alloys and semimetals, every crystal of over 24 atoms, and those with Pr, Nd or a noble gas.", "properties": {"work of separation": {"bar": "missed, with an error in a change of 1.18 J/m², against a bar of 0.45 and 1.44 for predicting no change", "least_change_taken_as_resolved": "1.45 J/m²"}, "contact potential": {"bar": "missed, with an error in a change of 0.41 eV, against a bar of 0.30 and 0.82 for predicting no change", "least_change_taken_as_resolved": "0.45 eV"}}}, "warnings": ["Nothing tests how far the two crystals would react in time, or whether this interface could be grown. Other faces, endings or oxygen contents can give very different values."], "caution": "Some of these results are doubtful; see the notes after them.", "substrate": {"formula": "TiSi2", "space_group": "Fddd", "lattice_lengths_A": [4.777, 8.226, 8.508], "face": "(010)", "cells_in_the_ending": 1, "outer_planes_before_relaxing": "Si, Ti at 0.7 Å, Si at 1.4 Å, Si at 2.1 Å", "on_the_relaxed_bare_face": "each element's outermost atom lies at a depth of 0.0 Å for Si and 0.6 Å for Ti", "bare_work_function_eV": 4.36}, "film": {"formula": "LaGa2", "space_group": "P6/mmm", "lattice_lengths_A": [4.283, 4.283, 4.457], "face": "(10-11)", "cells_in_the_ending": 1, "outer_planes_before_relaxing": "Ga, La at 0.5 Å, Ga at 1.0 Å, Ga at 2.9 Å", "on_the_relaxed_bare_face": "each element's outermost atom lies at a depth of 0.0 Å for Ga and 0.3 Å for La", "note": "The lattice lengths are the unstrained crystal's, and the bare levels the strained film's.", "bare_work_function_eV": 3.7}, "fit": "4 cells of LaGa₂(10-11) on 5 of TiSi₂(010), with [1-210] along [001], in 101.6 Å² and 150 atoms; the film is strained by +3.0% and −0.7% in the plane and −0.6% along its normal", "values": {"work_of_separation_J_per_m2": 2.08, "shortest_distance_across_A": 2.39, "contact_potential_eV": -0.66}, "standard_errors": {}, "definitions": {"work_of_separation_J_per_m2": "The energy to part the interface into two relaxed slabs, with the film still strained.", "shortest_distance_across_A": "The shortest distance between an atom of the substrate and one of the film.", "contact_potential_eV": "The film's work function less the substrate's, on the bare faces that join."}, "search": ["the learned potential PET-MAD, with D3's dispersion, relaxed 32 placings, and has a work of separation of 2.26 J/m² for this one", "TiSi₂ ends, before relaxing and in one cell of its face, in Si, Ti at 0.7 Å, Si at 1.4 Å, Si at 2.1 Å", "LaGa₂ ends, before relaxing and in one cell of its face, in Ga, La at 0.5 Å, Ga at 1.0 Å, Ga at 2.9 Å"], "other_endings": [], "bonding": "shortest distance across 2.39 Å (Ga–Si, the film's atom first); contacts within 1.17 times their covalent radii and 0.7 Å of both atoms' shortest: Ga–Si 4.9 per nm² at 2.39–2.68 Å, Ga–Ti 5.9 per nm² at 2.71–3.25 Å, La–Si 6.9 per nm² at 2.93–3.66 Å, La–Ti 3.9 per nm² at 3.07–3.43 Å", "structure": {"cell_A": [[0.0, 8.508, 0.0], [-11.943, 4.254, 0.0], [0.0, 0.0, 38.4]], "symbols": "Si Ti Si Si Ti Si Si Ti Si Si Ti Si Si Ti Si Si Ti Si Si Ti Si Si Ti Si Si Ti Si Si Ti Si Si Ti Si Si Ti Si Si Ti Si Si Ti Si Si Ti Si Si Ti Si Si Ti Si Si Ti Si Si Ti Si Si Ti Si Si Ti Si Si Ti Si Si Ti Si Si Ti Si Si Ti Si Si Ti Si Si Ti Si Si Ti Si Si Ti Si Si Ti Si Ga La Ga Ga La Ga Ga La Ga Ga La Ga Ga La Ga Ga La Ga Ga La Ga Ga La Ga Ga La Ga Ga La Ga Ga La Ga Ga La Ga Ga La Ga Ga La Ga Ga La Ga Ga La Ga Ga La Ga Ga La Ga Ga La Ga Ga La Ga", "substrate_atoms": 90, "positions_from_the_learned_potential_A": [[-5.98, 10.62, 6.83], [-9.55, 8.51, 7.36], [-8.36, 10.64, 8.11], [-7.16, 8.51, 8.51], [-5.97, 2.13, 9.44], [-9.56, 8.51, 10.12], [-8.36, 10.63, 10.68], [-7.17, 8.51, 11.41], [-5.97, 10.64, 12.14], [-9.55, 8.51, 12.76], [-8.36, 10.63, 13.48], [-7.16, 8.5, 14.2], [-5.95, 10.62, 14.73], [-9.55, 8.51, 15.49], [-3.55, 2.12, 16.24], [-7.21, 8.49, 16.78], [-5.85, 10.57, 17.41], [-9.67, 8.52, 18.07], [-3.59, 6.37, 6.83], [-7.16, 4.25, 7.36], [-5.97, 6.38, 8.11], [-4.78, 4.25, 8.51], [-3.59, 6.38, 9.44], [-7.17, 4.26, 10.12], [-5.98, 6.38, 10.68], [-4.78, 4.26, 11.41], [-3.58, 6.38, 12.14], [-7.17, 4.25, 12.76], [-5.98, 6.38, 13.49], [-4.77, 4.25, 14.19], [-3.6, 6.38, 14.78], [-7.17, 4.25, 15.48], [-1.18, 6.37, 16.48], [-4.79, 4.26, 16.74], [-3.61, 6.35, 17.52], [-7.66, 3.69, 18.04], [-1.2, 2.12, 6.83], [-4.77, 8.51, 7.36], [-3.58, 2.13, 8.11], [-2.39, 8.51, 8.51], [-1.2, 2.13, 9.44], [-4.78, 8.51, 10.12], [-3.59, 2.13, 10.68], [-2.39, 8.51, 11.41], [-1.19, 2.13, 12.14], [-4.78, 8.51, 12.76], [-3.58, 2.12, 13.45], [-2.4, 8.51, 14.22], [-1.2, 2.12, 14.73], [-4.78, 8.48, 15.54], [-10.81, 6.47, 16.18], [-2.44, 8.47, 16.87], [-1.19, 2.06, 17.41], [-5.11, 8.26, 18.17], [-10.76, 10.62, 6.83], [-2.38, 4.25, 7.36], [-1.19, 6.38, 8.11], [-11.94, 8.51, 8.51], [-10.75, 10.64, 9.44], [-2.39, 4.26, 10.12], [-1.2, 6.38, 10.68], [-11.94, 8.51, 11.41], [-10.75, 10.64, 12.14], [-2.39, 4.25, 12.76], [-1.19, 6.38, 13.52], [-11.93, 8.51, 14.22], [-10.75, 10.64, 14.78], [-2.39, 4.27, 15.46], [-8.31, 10.57, 16.28], [-0.02, 4.27, 16.89], [-10.66, 10.71, 17.56], [-2.44, 4.13, 17.97], [-8.37, 6.37, 6.83], [-11.94, 12.76, 7.36], [-10.75, 6.38, 8.11], [-9.55, 4.25, 8.51], [-8.36, 6.38, 9.44], [-0.0, 0.0, 10.12], [-10.75, 6.38, 10.68], [-9.55, 4.26, 11.41], [-8.36, 6.38, 12.14], [0.0, 8.51, 12.76], [-10.75, 6.39, 13.45], [-9.56, 4.26, 14.07], [-8.36, 6.39, 14.76], [-0.01, 8.5, 15.56], [-6.02, 6.35, 16.47], [-9.54, 4.23, 16.47], [-8.47, 6.32, 17.52], [-10.9, 5.17, 18.24], [-2.36, 3.34, 31.57], [-4.63, 9.72, 31.3], [-1.24, 1.21, 30.93], [-5.46, 3.35, 29.06], [-2.03, 3.35, 28.43], [-4.59, 9.73, 28.1], [-2.99, 1.22, 26.19], [-5.57, 3.35, 25.71], [-2.17, 3.35, 25.24], [-6.5, 9.72, 23.38], [-3.11, 1.18, 22.83], [-5.74, 3.36, 22.49], [-4.05, 3.31, 20.71], [-6.79, 9.84, 20.18], [-3.27, 1.5, 19.19], [-8.34, 5.47, 31.57], [-10.6, 11.85, 31.3], [-7.21, 3.34, 30.93], [-11.43, 5.47, 29.06], [-8.0, 5.47, 28.43], [-10.56, 11.85, 28.1], [-8.97, 3.35, 26.19], [-11.54, 5.48, 25.71], [-8.14, 5.48, 25.24], [-0.55, 7.58, 23.34], [-9.12, 3.35, 22.92], [-11.84, 5.46, 22.41], [-9.99, 5.52, 20.8], [-0.88, 7.72, 19.79], [-9.37, 3.44, 19.73], [-2.36, 7.59, 31.57], [-4.63, 5.47, 31.3], [-1.24, 5.47, 30.93], [-5.46, 7.6, 29.06], [-2.03, 7.6, 28.43], [-4.59, 5.47, 28.1], [-2.99, 5.48, 26.19], [-5.57, 7.6, 25.71], [-2.17, 7.6, 25.24], [-6.55, 5.5, 23.34], [-3.14, 5.48, 22.96], [-5.65, 7.61, 22.39], [-3.98, 7.71, 20.39], [-6.34, 5.48, 19.99], [-2.96, 5.41, 19.96], [-8.34, 9.72, 31.57], [-10.6, 7.6, 31.3], [-7.21, 7.59, 30.93], [-11.43, 9.73, 29.06], [-8.0, 9.73, 28.43], [-10.56, 7.6, 28.1], [-8.97, 7.6, 26.19], [-11.54, 9.73, 25.71], [-8.14, 9.73, 25.24], [-0.53, 3.36, 23.41], [-9.12, 7.65, 22.96], [-11.68, 9.73, 22.4], [-10.09, 9.7, 20.39], [-0.48, 3.36, 20.15], [-8.73, 7.45, 20.0]], "relaxed_positions_A": [[-5.98, 10.62, 6.83], [-9.55, 8.51, 7.36], [-8.36, 10.64, 8.11], [-7.16, 8.51, 8.51], [-5.97, 2.13, 9.44], [-9.56, 8.51, 10.12], [-8.36, 10.63, 10.68], [-7.17, 8.51, 11.41], [-5.97, 10.64, 12.14], [-9.55, 8.51, 12.76], [-8.36, 10.64, 13.5], [-7.17, 8.51, 14.21], [-5.96, 10.62, 14.76], [-9.54, 8.52, 15.55], [-3.55, 2.12, 16.23], [-7.18, 8.49, 16.86], [-5.83, 10.58, 17.44], [-9.68, 8.52, 18.12], [-3.59, 6.37, 6.83], [-7.16, 4.25, 7.36], [-5.97, 6.38, 8.11], [-4.78, 4.25, 8.51], [-3.59, 6.38, 9.44], [-7.17, 4.26, 10.12], [-5.98, 6.38, 10.68], [-4.78, 4.26, 11.41], [-3.58, 6.38, 12.14], [-7.17, 4.25, 12.76], [-5.98, 6.38, 13.52], [-4.77, 4.25, 14.2], [-3.6, 6.38, 14.84], [-7.16, 4.26, 15.53], [-1.17, 6.37, 16.46], [-4.81, 4.26, 16.78], [-3.6, 6.34, 17.57], [-7.58, 3.74, 18.11], [-1.2, 2.12, 6.83], [-4.77, 8.51, 7.36], [-3.58, 2.13, 8.11], [-2.39, 8.51, 8.51], [-1.2, 2.13, 9.44], [-4.78, 8.51, 10.12], [-3.59, 2.13, 10.68], [-2.39, 8.51, 11.41], [-1.19, 2.13, 12.14], [-4.78, 8.51, 12.76], [-3.58, 2.12, 13.48], [-2.39, 8.5, 14.23], [-1.19, 2.12, 14.76], [-4.78, 8.49, 15.58], [-10.83, 6.49, 16.21], [-2.42, 8.48, 16.92], [-1.21, 2.08, 17.44], [-5.04, 8.3, 18.23], [-10.76, 10.62, 6.83], [-2.38, 4.25, 7.36], [-1.19, 6.38, 8.11], [-11.94, 8.51, 8.51], [-10.75, 10.64, 9.44], [-2.39, 4.26, 10.12], [-1.2, 6.38, 10.68], [-11.94, 8.51, 11.41], [-10.75, 10.64, 12.14], [-2.39, 4.25, 12.76], [-1.19, 6.38, 13.55], [-11.92, 8.51, 14.22], [-10.75, 10.64, 14.82], [-2.38, 4.27, 15.51], [-8.28, 10.59, 16.33], [-0.04, 4.27, 17.0], [-10.68, 10.7, 17.59], [-2.58, 4.06, 18.05], [-8.37, 6.37, 6.83], [-11.94, 12.76, 7.36], [-10.75, 6.38, 8.11], [-9.55, 4.25, 8.51], [-8.36, 6.38, 9.44], [-0.0, 0.0, 10.12], [-10.75, 6.38, 10.68], [-9.55, 4.26, 11.41], [-8.36, 6.38, 12.14], [0.0, 8.51, 12.76], [-10.75, 6.39, 13.47], [-9.57, 4.26, 14.12], [-8.38, 6.39, 14.79], [-0.0, 8.5, 15.64], [-6.01, 6.37, 16.45], [-9.51, 4.22, 16.55], [-8.47, 6.34, 17.55], [-10.95, 5.13, 18.27], [-2.34, 3.35, 31.7], [-4.61, 9.73, 31.43], [-1.22, 1.22, 31.06], [-5.44, 3.36, 29.19], [-2.01, 3.36, 28.56], [-4.57, 9.74, 28.23], [-2.97, 1.23, 26.32], [-5.55, 3.36, 25.84], [-2.15, 3.36, 25.37], [-6.49, 9.72, 23.5], [-3.12, 1.19, 22.93], [-5.74, 3.37, 22.57], [-4.04, 3.32, 20.82], [-6.81, 9.81, 20.26], [-3.19, 1.47, 19.36], [-8.32, 5.48, 31.7], [-10.58, 11.86, 31.43], [-7.19, 3.35, 31.06], [-11.41, 5.48, 29.19], [-7.98, 5.48, 28.56], [-10.54, 11.86, 28.23], [-8.95, 3.36, 26.32], [-11.52, 5.49, 25.84], [-8.12, 5.49, 25.37], [-0.54, 7.59, 23.48], [-9.1, 3.35, 23.01], [-11.8, 5.47, 22.55], [-10.02, 5.49, 20.87], [-0.83, 7.73, 19.95], [-9.33, 3.44, 19.78], [-2.34, 7.6, 31.7], [-4.61, 5.48, 31.43], [-1.22, 5.47, 31.06], [-5.44, 7.61, 29.19], [-2.01, 7.61, 28.56], [-4.57, 5.48, 28.23], [-2.97, 5.49, 26.32], [-5.55, 7.61, 25.84], [-2.15, 7.61, 25.37], [-6.53, 5.51, 23.47], [-3.13, 5.49, 23.05], [-5.66, 7.61, 22.49], [-3.99, 7.67, 20.5], [-6.36, 5.5, 20.11], [-2.93, 5.43, 20.02], [-8.32, 9.73, 31.7], [-10.58, 7.61, 31.43], [-7.19, 7.6, 31.06], [-11.41, 9.74, 29.19], [-7.98, 9.74, 28.56], [-10.54, 7.61, 28.23], [-8.95, 7.61, 26.32], [-11.52, 9.74, 25.84], [-8.12, 9.74, 25.37], [-0.56, 3.38, 23.49], [-9.12, 7.67, 23.03], [-11.65, 9.75, 22.52], [-10.1, 9.71, 20.48], [-0.5, 3.35, 20.22], [-8.78, 7.42, 20.04]], "largest_force_eV_per_A": 0.058}, "notes_on_the_results": {"warnings": ["The joined cell has rearranged, moving an atom of Si in TiSi₂ by 1.3 Å, and another search could end elsewhere."]}, "run_times": ["structure search with the learned potential PET-MAD and D3 (150 atoms): 190 s on 16 vCPUs (Intel Xeon).", "r²SCAN+rVV10 relaxation of a slab in our DFT code, 3 runs (60 to 150 atoms): 88 to 310 s each on 16 vCPUs (Intel Xeon).", "r²SCAN+rVV10 single point of a slab in our DFT code, 3 runs (60 to 150 atoms): 90 to 298 s each on 16 vCPUs (Intel Xeon)."]}